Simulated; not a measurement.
{"formula": "Cu2ZnSiTeS3", "space_group": "Cm", "property": "point defect", "of": {"defect": "Al on Zn's site"}, "method": {"name": "r²SCAN supercell at one k-point, searched from several starting structures in PBEsol, corrected for its size, and set against HSE06's band edges", "program": "VASP 6.6.1, with our DFT code for the band edges and the permittivity, and pydefect 0.10.1 for the correction"}, "notes": ["Charges from +1 to −1 were calculated, in a supercell of 48 atoms whose images lie 10.1 Å apart. There, at one mean-value k-point, away from Γ, VASP relaxed eleven defect structures with PBEsol, and then, with r²SCAN, the best at each charge that the defect held. A relaxation stops, often at its first step in the second functional, once it is predicted to gain under 4 meV more in the first or 8 meV in the second, and that gain is counted. One that runs out of steps may have up to 50 meV left. The size correction (after Kumagai and Oba) uses a static permittivity of 9.5 to 10.7 by axis.", "Only the nearest neighbours are listed, so longer bonds may be left out.", "The remaining notes are on the crystal's structure and ground state.", "r²SCAN puts Cu's and Ag's filled d levels too high, so such a compound's gap is typically 0.6 to 1.1 eV too narrow, and can close."], "caution": "Some of these results are doubtful; see the notes after them.", "values": {"host_band_gap_eV": 1.85, "stable_charges": [1, -1], "further_charges_may_be_stable": true, "transition_levels": [{"charges": "+1/-1", "above_valence_band_eV": 1.46, "below_conduction_band_eV": 0.39}], "formation_energy_with_fermi_level_at_valence_band_top_eV": {"+1": 0.14, "0": 1.67, "-1": 3.05}, "formation_energy_with_fermi_level_in_mid_gap_eV": 1.06, "growth_for_these_energies": {"favours_the_defect": "most", "chemical_potentials_from_elements_at_0_K_eV": {"Al": -1.73, "Zn": -0.95}, "in_equilibrium_with": ["the phases into which the crystal would decompose, in its place", "solid Cu₄Si from our own calculations", "solid SiS₂ from the Materials Project", "solid ZnTe from the Materials Project", "solid Cu₃SiTe₄ from Alexandria", "solid Cu₂ZnSiS₄ from the Materials Project", "solid CuAlS₂ from the Materials Project"]}}, "structure": {"cell": {"a": 7.723, "b": 7.565, "c": 6.612, "beta": 124.77}, "sites": [["Cu", "4b", 0, 0.2187, 0], ["Zn", "2a", 0.4912, 0, 0.46], ["Si", "2a", 0.9632, 0, 0.4617], ["Te", "2a", 0.3554, 0, 0.7403], ["S", "2a", 0.8618, 0, 0.7052], ["S", "4b", 0.3581, 0.2681, 0.2246]], "relaxed_in": "r²SCAN", "starting_structure": "a calculated one from the Open Quantum Materials Database"}, "ground_state": {"method": "r²SCAN", "program": "our DFT code", "energy_above_hull_meV_per_atom": 50, "magnetic_order": "none"}, "notes_on_the_results": {"notes": ["Aligned by the mean electrostatic potential, HSE06's valence-band top lies 0.56 eV below r²SCAN's, and its conduction-band bottom 0.11 eV above r²SCAN's, whose gap is 1.18 eV with the supercell's settings. These values leave out spin–orbit coupling, which hardly changes the ground state's gap. Unless it is said below, a deep level stays put while those edges move, so its depth changes by that edge's shift.", "The level (+1/−1) takes more than one electron at once, but there the charge 0 lies 0.07 eV higher, so near that a negative U isn't shown.", "At a charge of +1, it has 3 S at 2.30 to 2.33 Å and 1 Te at 2.58 Å, where Zn had 3 S at 2.35 to 2.40 Å and 1 Te at 2.60 Å. At a charge of −1, it has 3 S at 2.31 to 2.43 Å, 1 Si at 2.47 Å and 1 Te at 2.86 Å, where Zn had 3 S at 2.35 to 2.40 Å and 1 Te at 2.60 Å, and lies 0.6 Å off the site.", "These energies put the crystal 50 meV per atom above its competing phases of other formulas, so it is taken as level with them, which narrows the chemical potentials' range or fixes them.", "At a charge of −1 the defect can capture a hole from the valence-band top, which frees 1.38 eV. Its luminescence isn't settled, since with the atoms held the charge of 0 didn't stay on the defect, so these numbers are only for information. The atoms then move, by 8.5 amu^½ Å in mass-weighted distance, and give 0.75 eV to phonons, so the emission peaks at 0.63 eV. Of that relaxation, 0.03 eV is the correction for the cell's size, mostly for the ions' polarisation beyond it. The motion and its forces are only those within the cell. By the forces that set off that motion, the phonons' mean energy is 10 meV, and so the Huang–Rhys factor is 79. That makes the band 0.20 eV wide at half its height in the cold, and 0.47 eV at 300 K. The two states' parabolas cross 0.13 eV up, which is the classical barrier to capture without light. Any error in HSE06's gap passes into these energies. This capture is at the level (0/−1), 1.38 eV above the valence-band top and 0.46 eV below the conduction-band bottom. That isn't among the levels above, since the state at a charge of 0 misses being stable by 0.07 eV where it comes nearest. In that state, with one unpaired electron and 50% of the atoms' spin on one Al and two Si, it has 3 S at 2.30 to 2.34 Å and 1 Te at 2.65 Å, where Zn had 3 S at 2.35 to 2.40 Å and 1 Te at 2.60 Å.", "These further numbers aren't settled. At a charge of 0 the search for a trapped electron found one that is bound by 0.20 eV, but only 13% of it lies on its leading atom. The distortion that traps the electron costs 0.87 eV, so that its light would peak at 0.77 eV.", "No growth is in equilibrium with so unstable a crystal. Its own atoms' chemical potentials are on average 0.05 eV higher than those that are used, and one element's may be many times that, which would shift the formation energies, but not the levels."], "on_the_method": {"known_error": "Twenty donors' levels were 0.15 eV from measured ones on average, but the seven deeper than 0.1 eV were 0.4 off and the worst 1.4; formation energies were 0.5 eV off for Schottky and Frenkel pairs, nearly all in halides, and a like calculation of neutral oxygen vacancies was 0.8 eV off."}}, "run_times": {"this_property": ["Our DFT code, r²SCAN single point (8 atoms, 60 k-points): 8 s on 4 vCPUs (AMD EPYC).", "Our DFT code, HSE06 single point with band energies (8 atoms, 100 k-points, bands at 3 k-points): 75 s on 16 vCPUs (AMD EPYC).", "Our DFT code, r²SCAN single point with band energies (8 atoms, 128 k-points, bands at 4 k-points): 14 s on 4 vCPUs (AMD EPYC).", "Our DFT code, r²SCAN DFPT Γ-point phonons, permittivity and Born charges with their ground state (8 atoms, 128 k-points, further k-points of its own for the field's response): 55 s on 16 vCPUs (AMD EPYC).", "pydefect, finite-size charge corrections, 14 runs: 2 to 3 s each on 4 vCPUs, summing to 29 s.", "Its runs, timed or not, include those on the perfect crystal, and any on an element, but not those behind its hull of competing phases."]}}